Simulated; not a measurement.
{"fragment": "Br", "formula": "Br", "covered_by": "Si*, 24 in the cell, or 17.7 a nm²", "face": "Mo₃Si(110)", "about": "Part of a network of reactions for the thermal atomic layer deposition of Mo3Si on itself. The slab was cut from the crystal at rev-vdW-DF2's lattice (a = 4.891 Å), and is 6.7 Å thick, with its lowest 44% of atoms held and Si outermost. In rev-vdW-DF2 it had the lowest surface energy of 15 endings of 5 low-index faces that aren't polar, each in its smallest cell, at chemical potentials midway between those of the film's equilibria with its two neighbouring solids. In rev-vdW-DF2's tests of this slab with Cl, CO and an adatom, a finer k-mesh than the energies' moved an energy of adsorption by up to 0.008 eV (0.5%), a wider cell (where the site was the same) by 0.005 eV (0.3%), and more held layers by 0.05 eV (3.1%), where the percentages are of those energies' mean size.", "method": "Plane-wave PAW DFT in our DFT code. rev-vdW-DF2 made the structures and vibrations, from starts that learned potentials proposed, and r²SCAN+rVV10, optB88-vdW and RPBE are single points on those structures. optB88-vdW is close kin to rev-vdW-DF2, so their agreement shows little. RPBE has no dispersion, so it binds large fragments too weakly, to the slab and to each other. A star marks what is adsorbed. Energies are electronic, with no zero-point energy unless they say so. PET-MAD ran with D3 dispersion. The slab is Mo48Si24, with its lowest 32 atoms held, in a cell of 1.35 nm² by 25 Å, with a dipole correction. Its k-mesh is 2×2 shifted for structures and 3×3 shifted for energies, which are extrapolated from a Gaussian smearing of 0.2 eV. Each energy had a search for lower electronic states. rev-vdW-DF2's also tested for a magnet, and the other methods have spin only where it found one. In a bond or a structure the slab's atoms are marked (s) and the layer's (l), and z is from the slab's highest atom under the layer alone. Atoms count as bonded within 1.22 times the sum of their covalent radii plus 0.1 Å, and hollows of different stacking aren't told apart. Wavenumbers are with the slab held still, so by the reduced mass the stretch of a bond to one of its atoms is too low, by up to about half where that atom is much the lighter. The layer is held still too, so the stretch of a heavy atom's bond to one of its light atoms can be several times too low. The layer serves as the surface. Its atoms stay near their places in the lowest arrangement found in which all touch the slab, and none of the slab's moves by over about 1.8 Å. Each energy is taken against that layer alone. Whatever the equation names is added to the whole layer. Whether such a layer would form, or last at a process's temperature, isn't tested here.", "the_layer_alone_in_rev-vdW-DF2": {"copies_by_their_bonds": {"Si to 1 Si": 7, "Si to 3 Mo and 2 Si": 5, "Si to 2 Mo and 2 Si": 4, "Si to 1 Mo": 3, "Si to 2 Mo and 1 Si": 2, "Si to 3 Mo and 1 Si": 2, "Si to 3 Mo and 3 Si": 1}, "contacts_of_bonding_length_between_copies": {"Si–Si": 40}}, "known_errors": ["Against 9 binding energies of H, O and small molecules on Ru, Rh and Ir, derived from measurements, the mean absolute error was 0.33 eV (29% of the mean size) in rev-vdW-DF2, 0.49 (43%) in r²SCAN+rVV10, 0.33 (29%) in optB88-vdW and 0.29 (25%) in RPBE. In rev-vdW-DF2, all of them were too strong. RPBE's error is mostly that of NH₃ and two alkanes, which it binds too weakly or not at all. In rev-vdW-DF2, 7 differences between them of over 0.2 eV (0.61 on average) were 25% off, and 100% had the right sign. So rev-vdW-DF2 missed our pass mark (0.2 eV and 25%, with differences under 50% off and 85% right in sign). Trends between faces are barely tested. No measured case had a halogen, a precursor or a large ligand, or was on Mo or a compound.", "That check is of clean faces. Among spectators only two values were checked, water's binding among O on Ru and CO's barrier to burning among O on Rh (with 0.44 of a layer, against the measured 0.5), and the mean absolute error was 0.18 eV (20% of the mean size) in rev-vdW-DF2, 0.33 (37%) in r²SCAN+rVV10, 0.18 (21%) in optB88-vdW and 0.27 (30%) in RPBE. These are too few for a pass.", "A lower arrangement may exist. A fragment that is no step's reactant has seldom had such a start.", "Of 161 random states and tops on covered faces, a search twice as long from another seed found one lower by over 0.1 eV for 29 (18%), by 1.12 eV at most, and only a higher one for 25. It found one for 1 of the 2 that had none.", "In 14 random cases with no spin in the narrower cells, VASP's r²SCAN+rVV10 gave the saddles' heights over their two ends within 0.008 eV of this program's on average (1.0% of their mean size), and 0.04 eV at worst."], "search": "The learned potential PET-MAD relaxed 32 starts. Another learned potential relaxed the lowest again, with more starts. DFT relaxed 3 of the proposed structures.", "reaction": "Br(g) → Br*", "its_energy_eV": {"covered": {"rev-vdW-DF2": -3.06, "r²SCAN+rVV10": -3.13, "optB88-vdW": -3.01, "RPBE": -2.71, "range": "0.42 eV, 14% of their mean size (0.12 eV without RPBE)", "signs": "agree"}, "clean": {"rev-vdW-DF2": -2.94, "r²SCAN+rVV10": -2.97, "optB88-vdW": -2.93, "RPBE": -2.44}}, "rise_from_the_clean_face_eV": {"rev-vdW-DF2": -0.12, "r²SCAN+rVV10": -0.16, "optB88-vdW": -0.08, "RPBE": -0.27, "range": "0.19 eV, 121% of their mean size (0.08 eV without RPBE)", "signs": "agree"}, "in_rev-vdW-DF2": {"bonded": "Br to 1 Si", "bonded_on_the_clean_face": "Br to 1 Mo and 1 Si", "bonds_to_the_slab_Å": {"Br1–Si(l)": [2.29]}, "bader_charge_e": -0.63, "work_function_eV": {"the_layer_alone": 4.65, "with_it": 4.96}, "structure_Å": "Br1 0.00 0.00 4.89; Si(l) 0.29 0.47 2.66"}, "run_times": ["a search for a fragment's layers with the learned potential PET-MAD (104 atoms): 2,033 s on 16 vCPUs (AMD EPYC).", "anneals by molecular dynamics, and relaxations with a learned potential, and not DFT (96 atoms): 96 s on one shared H100.", "relaxations with a learned potential, and not DFT, 2 runs (96 to 97 atoms): 3 to 6 s each on one shared H100.", "rev-vdW-DF2 relaxation of a slab in our DFT code, 8 runs (96 to 97 atoms): 90 to 278 s each on 16 vCPUs (AMD EPYC, Intel Xeon).", "rev-vdW-DF2 single point on a slab in our DFT code, with a search for lower electronic states, 4 runs (96 to 97 atoms): 51 to 782 s each on 16 vCPUs (AMD EPYC, Intel Xeon).", "a search for a fragment's poses with the learned potential PET-MAD (97 atoms): 90 s on 16 vCPUs (AMD EPYC).", "r²SCAN+rVV10 single point on a slab in our DFT code, with a search for lower electronic states, 2 runs (96 to 97 atoms): 280 to 317 s each on 16 vCPUs (AMD EPYC).", "optB88-vdW single point on a slab in our DFT code, with a search for lower electronic states, 2 runs (96 to 97 atoms): 77 to 88 s each on 16 vCPUs (AMD EPYC, Intel Xeon).", "RPBE single point on a slab in our DFT code, with a search for lower electronic states, 2 runs (96 to 97 atoms): 44 to 63 s each on 16 vCPUs (AMD EPYC, Intel Xeon).", "rev-vdW-DF2 force constants of an adsorbate by finite differences in our DFT code (97 atoms): 105 s on 16 vCPUs (AMD EPYC)."]}